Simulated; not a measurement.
{"series": "Responses to fields and strains: Fluorite oxides with 2 Al on cation sites and 2 Ta on cation sites, in a cell of 32 formula units, stress-free", "what_changes": "the host", "about": "These values are gathered from the members' own records, and the series may have further members that aren't given here. A pair of members is compared in the methods that have both. The methods disagree on it if two put it in opposite orders, each by more than any stated margin, and it's otherwise too close to tell if one is within that margin. Signs are counted likewise. A percentage is null where the mean size is within the margin. Agreement between methods doesn't show that they're right.", "quantities": [{"quantity": "the polar phase's mean static permittivity", "methods_and_checks": ["DFT, for one domain at 0 K, from structures that the learned potential PET-MAD proposed. Each functional has its own relaxations. Against measurements, the static permittivity of stress-free cells in r²SCAN+rVV10 had errors of −31 to +145% (8 values) in HfO2 and its alloys and −11 to +27% (6 values) in ZrO2 and its alloys."], "members": [{"member": "Hf0.5Zr0.5O2", "r²SCAN+rVV10": 23.6, "r²SCAN": 24.8, "PBEsol": 24.8, "LDA": 23.2, "HSE06": 24.1}, {"member": "HfO2", "r²SCAN+rVV10": 21.8, "r²SCAN": 22.9, "PBEsol": 23.1, "LDA": 21.7, "HSE06": 22.3}, {"member": "ZrO2", "r²SCAN+rVV10": 26.0, "r²SCAN": 27.4, "PBEsol": 27.0, "LDA": 25.1, "HSE06": 26.6}], "agreement": {"margin": 0.3, "all methods": {"on_each_member's_sign": {"agree": 3, "disagree": 0}, "on_each_pair's_order": {"agree": 3, "disagree": 0}}, "r²SCAN against r²SCAN+rVV10": {"on_each_member's_sign": {"agree": 3, "disagree": 0}, "on_each_pair's_order": {"agree": 3, "disagree": 0}, "mean_difference": 1.23, "mean_absolute_difference_as_percent_of_the_mean_size": 5.2, "mean_absolute_difference_in_changes_between_members_as_percent_of_their_mean_size": 7.1}, "PBEsol against r²SCAN+rVV10": {"on_each_member's_sign": {"agree": 3, "disagree": 0}, "on_each_pair's_order": {"agree": 3, "disagree": 0}, "mean_difference": 1.17, "mean_absolute_difference_as_percent_of_the_mean_size": 4.9, "mean_absolute_difference_in_changes_between_members_as_percent_of_their_mean_size": 7.1}, "LDA against r²SCAN+rVV10": {"on_each_member's_sign": {"agree": 3, "disagree": 0}, "on_each_pair's_order": {"agree": 3, "disagree": 0}, "mean_difference": -0.467, "mean_absolute_difference_as_percent_of_the_mean_size": 2.0, "mean_absolute_difference_in_changes_between_members_as_percent_of_their_mean_size": 19.0}, "HSE06 against r²SCAN+rVV10": {"on_each_member's_sign": {"agree": 3, "disagree": 0}, "on_each_pair's_order": {"agree": 3, "disagree": 0}, "mean_difference": 0.533, "mean_absolute_difference_as_percent_of_the_mean_size": 2.2, "mean_absolute_difference_in_changes_between_members_as_percent_of_their_mean_size": 2.4}}}, {"quantity": "the polar phase's e33, in C/m²", "methods_and_checks": ["DFT, for one domain at 0 K, from structures that the learned potential PET-MAD proposed. Each functional has its own relaxations. Signs are for an axis along the polarisation, as counted from the fluorite structure. This quantity wasn't checked against measurements in HfO2 or ZrO2."], "members": [{"member": "Hf0.5Zr0.5O2", "r²SCAN+rVV10": -1.7, "r²SCAN": -1.69, "PBEsol": -1.6, "LDA": -1.71, "HSE06": -1.73}, {"member": "HfO2", "r²SCAN+rVV10": -1.57, "r²SCAN": -1.58, "PBEsol": -1.51, "LDA": -1.58, "HSE06": -1.66}, {"member": "ZrO2", "r²SCAN+rVV10": -1.88, "r²SCAN": -1.88, "PBEsol": -1.74, "LDA": -1.89, "HSE06": -1.89}], "agreement": {"margin": 0.015, "all methods": {"on_each_member's_sign": {"agree": 3, "disagree": 0}, "on_each_pair's_order": {"agree": 3, "disagree": 0}}, "r²SCAN against r²SCAN+rVV10": {"on_each_member's_sign": {"agree": 3, "disagree": 0}, "on_each_pair's_order": {"agree": 3, "disagree": 0}, "mean_difference": 0.0, "mean_absolute_difference_as_percent_of_the_mean_size": 0.4, "mean_absolute_difference_in_changes_between_members_as_percent_of_their_mean_size": 6.5}, "PBEsol against r²SCAN+rVV10": {"on_each_member's_sign": {"agree": 3, "disagree": 0}, "on_each_pair's_order": {"agree": 3, "disagree": 0}, "mean_difference": 0.1, "mean_absolute_difference_as_percent_of_the_mean_size": 5.8, "mean_absolute_difference_in_changes_between_members_as_percent_of_their_mean_size": 25.8}, "LDA against r²SCAN+rVV10": {"on_each_member's_sign": {"agree": 3, "disagree": 0}, "on_each_pair's_order": {"agree": 3, "disagree": 0}, "mean_difference": -0.01, "mean_absolute_difference_as_percent_of_the_mean_size": 0.6, "mean_absolute_difference_in_changes_between_members_as_percent_of_their_mean_size": 0.0}, "HSE06 against r²SCAN+rVV10": {"on_each_member's_sign": {"agree": 3, "disagree": 0}, "on_each_pair's_order": {"agree": 3, "disagree": 0}, "mean_difference": -0.0433, "mean_absolute_difference_as_percent_of_the_mean_size": 2.5, "mean_absolute_difference_in_changes_between_members_as_percent_of_their_mean_size": 25.8}}}, {"quantity": "the polar phase's d33 with its plane clamped, in pm/V", "methods_and_checks": ["DFT, for one domain at 0 K, from structures that the learned potential PET-MAD proposed. Each functional has its own relaxations. Signs are for an axis along the polarisation, as counted from the fluorite structure. This quantity wasn't checked against measurements in HfO2 or ZrO2."], "members": [{"member": "Hf0.5Zr0.5O2", "r²SCAN+rVV10": -4.35, "r²SCAN": -4.38, "PBEsol": -4.27, "LDA": -4.39, "HSE06": -4.43}, {"member": "HfO2", "r²SCAN+rVV10": -3.88, "r²SCAN": -3.95, "PBEsol": -3.9, "LDA": -3.92, "HSE06": -4.15}, {"member": "ZrO2", "r²SCAN+rVV10": -4.98, "r²SCAN": -5.07, "PBEsol": -4.76, "LDA": -4.98, "HSE06": -5.04}], "agreement": {"margin": 0.05, "all methods": {"on_each_member's_sign": {"agree": 3, "disagree": 0}, "on_each_pair's_order": {"agree": 3, "disagree": 0}}, "r²SCAN against r²SCAN+rVV10": {"on_each_member's_sign": {"agree": 3, "disagree": 0}, "on_each_pair's_order": {"agree": 3, "disagree": 0}, "mean_difference": -0.0633, "mean_absolute_difference_as_percent_of_the_mean_size": 1.4, "mean_absolute_difference_in_changes_between_members_as_percent_of_their_mean_size": 5.5}, "PBEsol against r²SCAN+rVV10": {"on_each_member's_sign": {"agree": 3, "disagree": 0}, "on_each_pair's_order": {"agree": 3, "disagree": 0}, "mean_difference": 0.0933, "mean_absolute_difference_as_percent_of_the_mean_size": 2.4, "mean_absolute_difference_in_changes_between_members_as_percent_of_their_mean_size": 21.8}, "LDA against r²SCAN+rVV10": {"on_each_member's_sign": {"agree": 3, "disagree": 0}, "on_each_pair's_order": {"agree": 3, "disagree": 0}, "mean_difference": -0.0267, "mean_absolute_difference_as_percent_of_the_mean_size": 0.6, "mean_absolute_difference_in_changes_between_members_as_percent_of_their_mean_size": 3.6}, "HSE06 against r²SCAN+rVV10": {"on_each_member's_sign": {"agree": 3, "disagree": 0}, "on_each_pair's_order": {"agree": 3, "disagree": 0}, "mean_difference": -0.137, "mean_absolute_difference_as_percent_of_the_mean_size": 3.1, "mean_absolute_difference_in_changes_between_members_as_percent_of_their_mean_size": 19.1}}}, {"quantity": "the tetragonal phase's mean static permittivity", "methods_and_checks": ["DFT, for one domain at 0 K, from structures that the learned potential PET-MAD proposed. Each functional has its own relaxations. Against measurements, the static permittivity of stress-free cells in r²SCAN+rVV10 had errors of −31 to +145% (8 values) in HfO2 and its alloys and −11 to +27% (6 values) in ZrO2 and its alloys."], "members": [{"member": "Hf0.5Zr0.5O2", "note": "In every method the tetragonal cell has distorted with the cell's own period, and only 21 to 64% of the Hf and Zr that could have eight bonds keep them. That can halve its permittivity.", "r²SCAN+rVV10": 33.0, "r²SCAN": 25.9, "PBEsol": 27.1, "LDA": 39.3, "HSE06": 23.0}, {"member": "HfO2", "note": "In every method the tetragonal cell has distorted with the cell's own period, and only 18 to 43% of the Hf and Zr that could have eight bonds keep them. That can halve its permittivity.", "r²SCAN+rVV10": 24.7, "r²SCAN": 22.9, "PBEsol": 24.1, "LDA": 28.7, "HSE06": 21.8}, {"member": "ZrO2", "note": "In r²SCAN+rVV10, r²SCAN, PBEsol and HSE06 the tetragonal cell has distorted with the cell's own period, and only 39 to 75% of the Hf and Zr that could have eight bonds keep them. That can halve its permittivity. The other methods are in a less distorted form. In r²SCAN+rVV10 the tetragonal cell would deform if it were wholly free, so its permittivity is only that of a held cell. The other methods weren't tested for that.", "PBEsol": 99.0, "LDA": 45.5, "HSE06": 27.9}]}, {"quantity": "the monoclinic phase's mean static permittivity", "methods_and_checks": ["DFT, for one domain at 0 K, from structures that the learned potential PET-MAD proposed. Each functional has its own relaxations. Against measurements, the static permittivity of stress-free cells in r²SCAN+rVV10 had errors of −31 to +145% (8 values) in HfO2 and its alloys and −11 to +27% (6 values) in ZrO2 and its alloys."], "members": [{"member": "Hf0.5Zr0.5O2", "r²SCAN+rVV10": 18.9, "r²SCAN": 19.3, "PBEsol": 19.8, "LDA": 18.9, "HSE06": 18.6}, {"member": "HfO2", "r²SCAN+rVV10": 17.9, "r²SCAN": 18.3, "PBEsol": 18.8, "LDA": 18.0, "HSE06": 17.7}, {"member": "ZrO2", "r²SCAN+rVV10": 19.9, "r²SCAN": 20.3, "PBEsol": 20.8, "LDA": 19.7, "HSE06": 19.5}], "agreement": {"margin": 0.2, "all methods": {"on_each_member's_sign": {"agree": 3, "disagree": 0}, "on_each_pair's_order": {"agree": 3, "disagree": 0}}, "r²SCAN against r²SCAN+rVV10": {"on_each_member's_sign": {"agree": 3, "disagree": 0}, "on_each_pair's_order": {"agree": 3, "disagree": 0}, "mean_difference": 0.4, "mean_absolute_difference_as_percent_of_the_mean_size": 2.1, "mean_absolute_difference_in_changes_between_members_as_percent_of_their_mean_size": 0.0}, "PBEsol against r²SCAN+rVV10": {"on_each_member's_sign": {"agree": 3, "disagree": 0}, "on_each_pair's_order": {"agree": 3, "disagree": 0}, "mean_difference": 0.9, "mean_absolute_difference_as_percent_of_the_mean_size": 4.8, "mean_absolute_difference_in_changes_between_members_as_percent_of_their_mean_size": 0.0}, "LDA against r²SCAN+rVV10": {"on_each_member's_sign": {"agree": 3, "disagree": 0}, "on_each_pair's_order": {"agree": 3, "disagree": 0}, "mean_difference": -0.0333, "mean_absolute_difference_as_percent_of_the_mean_size": 0.5, "mean_absolute_difference_in_changes_between_members_as_percent_of_their_mean_size": 15.0}, "HSE06 against r²SCAN+rVV10": {"on_each_member's_sign": {"agree": 3, "disagree": 0}, "on_each_pair's_order": {"agree": 3, "disagree": 0}, "mean_difference": -0.3, "mean_absolute_difference_as_percent_of_the_mean_size": 1.6, "mean_absolute_difference_in_changes_between_members_as_percent_of_their_mean_size": 10.0}}}]}